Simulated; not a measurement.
{"formula": "RbBa2NpO5", "space_group": "Immm", "property": "magnetic ground state among collinear orders", "method": {"name": "r²SCAN", "program": "dft", "known_error": "On compounds of Ce, Yb and the actinides in our tests, it told rightly whether a magnet has a net moment or is an antiferromagnet in 29 of 41, and gave moments to 30 of 43 that have no magnetic order."}, "notes": ["The moments are spins alone, and a site's is that within a sphere whose radius is about 0.4 of its atom's shortest bond.", "A label such as O2 counts that element's sites, in the structure's order.", "The values with spin–orbit coupling rest on a further run, with no atom moved and the spins started along c. All the others leave it out. A small change in an actinide's spin doesn't show that the coupling matters little.", "A partly filled 5f shell has several states in r²SCAN, and a calculation can end in one that is up to 0.1 eV per atom above the lowest, with another gap and another ranking of the magnetic orders.", "The moments on neptunium are the spins alone, without the orbital moment, which opposes the spin and is usually as large or larger. The real moments on neptunium, and their order, may be quite different, or they may vanish.", "r²SCAN puts the filled 5f levels of neptunium too high and the empty ones too low, so the real gap may be much wider than r²SCAN's, as it was by 1.5 to 2 eV in our tests of three dioxides.", "With spin–orbit coupling a gap in r²SCAN is usually too narrow, so it needn't be nearer the real one than the gap without."], "caution": "Some of these results are doubtful; see the notes after them.", "structure": {"cell": {"a": 4.423, "b": 6.561, "c": 12.275}, "sites": [["Rb", "2a", 0, 0, 0], ["Ba", "4j", 0.5, 0, 0.2765], ["Np", "2c", 0.5, 0.5, 0], ["O", "2d", 0.5, 0, 0.5], ["O", "8l", 0, 0.2147, 0.3702]], "relaxed_in": "r²SCAN", "starting_structure": "a calculated one from the Alexandria database"}, "values": {"magnetic_order": "antiferromagnetic", "kind_of_order_is_decided_in_this_method": true, "net_moment_μB_per_formula_unit": 0.0, "site_moments_μB": {"Np": [1.82, -1.82], "O2": [0.06, -0.06]}, "with_spin_orbit": {"sizes_of_spin_moments_μB": {"Np": 1.7}}, "without_it_on_the_same_k_points": {"sizes_of_spin_moments_μB": {"Np": 1.82}}}, "ground_state": {"method": "r²SCAN", "program": "dft", "energy_above_hull_meV_per_atom": 12}, "notes_on_the_results": {"notes": ["By their coarse meshes of k-points, the list's energies can be several meV off.", "Spins are opposed in half of the Np–Np pairs at 4.42 Å. The pairs that O bridges at over 140° are Np–O–Np at 4.42 Å (180°), half opposed.", "This is the lowest state found from ten collinear starts. The list's distances and energies, per Np, are from rougher runs with fewer k-points, on the structure relaxed from parallel spins. With the full k-points, and relaxed only where that promised a gain, this state lies 2.7 meV per Np below parallel spins. Relaxing this order promised next to no gain, so its structure is the one to which the parallel start relaxed. The list leaves out further states, from −0.1 up.", "The ground state's band edges weren't searched for again with spin–orbit coupling, so its gap with that may be too wide."]}}